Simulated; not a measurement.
{"property": "adsorption energy", "adsorbate": "ZnMe2", "adsorbate_name": "dimethylzinc", "adsorbate_formula": "C2H6Zn", "surface": "amorphous SiO₂ with 4.1 OH per nm²", "series": ["Adsorption of ZnMe2 on hydroxylated amorphous oxides, changing the oxide", "Adsorption of ZnMe2 on hydroxylated SiO₂, changing its form and face", "Adsorption of ZnMe2 on the metals, nitrides and oxides that meet in selective deposition, changing the surface"], "definition": "The energy of the slab with one adsorbate, less those of the relaxed clean slab and the free adsorbate, so that a negative one means binding. It has no zero-point, thermal or spin–orbit term.", "method": "Plane-wave PAW DFT, with a dipole correction and Gaussian smearing of 0.01 eV, extrapolated to none. r²SCAN+rVV10 relaxed the slabs at a cutoff of 570 eV with the Γ point. rev-vdW-DF2, RPBE-D3, HSE06-D3 and ωB97M-V are self-consistent single points on those structures, at 510 eV (570 for ωB97M-V). D3 is the dftd3 library's, with zero damping for RPBE and Becke–Johnson damping for HSE06. The free adsorbate is in a box, at Γ, relaxed from a conformer that the learned potential OrbMol chose. The DFT code's cutoffs are the middle of a smooth edge, and its single points have its search for lower electronic states. The slab's runs have no spin, and that with the adsorbate was tested for a magnetic state.", "slab": "The slab was cut from a glass that the learned potential PET-MAD-S 1.6 quenched from the melt, and that r²SCAN+rVV10 relaxed to zero stress. Its lower part is held, and the cut bonds there are capped with H or OH. That potential chose which silanols to condense, and annealed the top, and r²SCAN+rVV10 then chose among several forms. Its cell has 60 O, 29 Si and 12 H, and one adsorbate on one side, which is 0.69 per nm².", "search": "The learned potential PET-MAD with D3 proposed poses from 80 starts and 48 further moves. DFT took a few steps in 10 trials, and went on to relax 3. The search was for the whole molecule, and didn't look for its reactions, whose products may lie much lower. Starts were put in contact, so a barrier may lie between the gas and a structure here.", "known_errors": "Against 14 measured energies of small molecules on hydroxylated silica, r²SCAN+rVV10 failed our check. It missed them by 0.51 eV on average (95% of their mean), mostly binding too strongly, and changes between like cases by 0.30 eV (326%). The other methods' errors in the energies were 83% in rev-vdW-DF2, 78% in RPBE-D3, 101% in HSE06-D3 and 93% in ωB97M-V. All but one of those cases set a powder against the best site of a small patch of glass, which has deep hollows and strained Si. They leave out additions across a Si–O bond, by a rule made after the first results. On quartz, the one crystal, r²SCAN+rVV10's error was 5%. None of those adsorbates had Zn. In 76 adsorptions of molecules on silicon and, less often, its oxide and nitride, mostly weak ones, the mean differences from our values corrected to CCSD(T) were 8% (0.05 eV) for r²SCAN+rVV10, 10% for rev-vdW-DF2, 12% for ωB97M-V, 15% for RPBE-D3 and 17% for HSE06-D3. In 70 random cases, two searches that were at least as thorough as this one differed by over 0.05 eV in five (by up to 1.2 eV, or about 50%), and in a sixth only one of them found a minimum with the molecule whole. So a lower structure is missed in a few per cent or more. In 25 cases, 1.3 to 2 times the area moved the energy by 0.02 eV on average (1%), and 0.19 at most. In 27 cases on nine crystalline faces, a slab half as thick again moved it by 0.01 eV on average (1%) and 0.08 at most, but on rutile TiO₂(110) the thickness moved it by up to 0.3 eV (12%). ", "notes": ["This is one patch of 1.5 nm² of one glass, whose sites differ from each other and from other patches'. It has strained small rings, and hollows about 5 Å deep.", "The energies here count from a higher, metastable form."], "adsorption_energy_eV": {"r²SCAN+rVV10": -0.65, "rev-vdW-DF2": -0.54, "RPBE-D3": -0.64, "HSE06-D3": -0.72, "ωB97M-V": -0.65}, "agreement": "The 5 functionals agree on the sign. They span 0.18 eV, or 28% of r²SCAN+rVV10's value.", "log10_of_the_desorption_rate_per_s": {"about": "Only an estimate, which takes the binding energy for the barrier. Its prefactor of 1e16 per second is assumed, and could be off by two or three powers of ten. Each 0.1 eV of error in the energy is about another, and r²SCAN+rVV10 mostly binds too strongly, so the true rate is probably higher, and may lie outside the range. A reaction may come first.", "150 °C": {"r²SCAN+rVV10": 8, "range_over_the_functionals": [7, 10]}, "300 °C": {"r²SCAN+rVV10": 10, "range_over_the_functionals": [10, 11]}}, "in_r²SCAN+rVV10": {"geometry": {"about": "A bond here is a distance within 0.4 Å of the sum of two covalent radii, or 0.3 Å with H.", "binding": "No atom of it is within bonding distance of the surface, and it has no ordinary hydrogen bond.", "pair_that_comes_nearest_to_a_bond_ang": {"adsorbate Zn to surface O": 2.79}, "height_of_its_lowest_C_over_the_outermost_O_ang": -1.82, "its_most_changed_bonds_free_and_adsorbed_ang": {"Zn–C": [[1.914, 1.938], [1.914, 1.911]]}, "largest_move_in_the_slab_but_for_H_ang": {"O": 0.16}, "shortest_distance_to_its_periodic_images_ang": 7.44}, "parts_of_the_energy_eV": {"straining_the_slab": 0.13, "straining_the_adsorbate": 0.02, "joining_the_two_in_those_shapes": -0.8}, "rVV10's_term_within_the_whole_eV": -0.35, "bader_charges_e": {"net_on_the_adsorbate's_atoms": 0.04}, "dipole_of_the_free_adsorbate_debye": 0.0, "shift_of_the_vacuum_level_on_adsorption_eV": 0.26, "other_relaxed_structures": [{"binding": "No atom of it is within bonding distance of the surface, and it has no ordinary hydrogen bond.", "energy_from_the_same_zero_eV": -0.54}], "structure": {"about": "In Å, from the slab's nearest atom, with z along the outward normal.", "cell_ang": [[12.048, 0.0, 0.0], [-0.184, 12.041, 0.0], [0.0, 0.0, 32.0]], "adsorbate": ["Zn 3.25 2.49 -0.91", "C 4.78 3.49 -1.47", "H 4.59 4.56 -1.36", "H 5.01 3.30 -2.52", "H 5.65 3.24 -0.87", "C 1.72 1.48 -0.28", "H 0.87 1.62 -0.95", "H 2.00 0.42 -0.30", "H 1.43 1.73 0.75"], "nearest_atoms_of_the_slab": ["H 0.00 0.00 0.00", "H -0.07 3.28 0.08", "H 7.65 2.28 0.23", "O 1.80 3.16 -3.21", "O -1.23 0.42 -2.42", "O 7.41 1.34 0.35", "O 7.24 1.34 -2.31", "O -0.79 -0.56 0.00", "O 2.06 5.76 -2.13", "O 8.44 3.69 -0.21", "O -0.82 3.88 -0.01", "O 4.23 5.61 -4.27", "O 2.06 0.50 -3.61", "O 7.23 6.00 -0.47", "Si 8.34 5.04 -1.11", "Si 1.40 1.89 -4.18", "O 8.05 4.64 -2.67", "Si 7.48 0.43 -0.96", "O 3.05 -1.83 -2.56", "O 6.51 6.58 -3.35", "Si -1.65 -0.72 -1.35", "O 4.48 2.33 -5.85", "O -0.22 1.86 -4.28", "Si 5.06 6.98 -3.93", "H 7.16 6.94 -0.69", "O -0.23 4.71 -2.50", "O 6.63 1.21 -5.02", "O 4.06 7.84 -2.99"]}}, "orbital_levels_from_the_vacuum_eV": {"about": "A thin slab's edges differ from a thick crystal's, and may be those of either face. An empty level within 1.2 eV of the vacuum is left out.", "r²SCAN+rVV10": {"clean_slab_over_the_whole_zone": {"highest_filled": -8.15, "lowest_empty": -1.94}, "free_adsorbate": {"highest_filled": -6.28}, "with_the_adsorbate_on_the_mesh": {"highest_filled": -6.92, "lowest_empty": -2.2, "shares_of_those_on_the_adsorbate": [0.96, 0.08]}}, "HSE06": {"clean_slab_over_the_whole_zone": {"highest_filled": -9.09, "lowest_empty": -1.75}, "free_adsorbate": {"highest_filled": -6.83}, "with_the_adsorbate_on_the_mesh": {"highest_filled": -7.4, "lowest_empty": -1.96, "shares_of_those_on_the_adsorbate": [0.97, 0.07]}}}, "runs_below": "They are those on the slab with its adsorbate, and any that ran out of memory. The references' had like inputs, and are left out with their warnings. The first steps were stopped after six on purpose, which the DFT code can call a failure.", "run_times": ["search for poses with the learned potential PET-MAD-S 1.6.0 and D3 (110 atoms): 1,080 s on 16 vCPUs (Intel Xeon).", "r²SCAN+rVV10 first steps from several poses in the DFT code, 3 runs (110 atoms): 133 to 333 s each on 8 vCPUs (AMD EPYC).", "r²SCAN+rVV10 relaxation, 3 runs (110 atoms): 121 to 146 s each on 8 vCPUs (AMD EPYC).", "r²SCAN+rVV10 single point, 2 runs (110 atoms): 128 to 134 s each on 8 vCPUs (AMD EPYC).", "rev-vdW-DF2 and RPBE single points (110 atoms): 41 s on 8 vCPUs (AMD EPYC).", "HSE06 single point (110 atoms): 12 s on one H200.", "ωB97M-V single point (110 atoms): 25 s on one H200."]}